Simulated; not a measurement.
{"formula": "GeVO4", "space_group": "I4_1md", "property": "band gap and magnetic moments under pressure", "method": {"name": "r²SCAN+U (U = 1 eV on V), from cells of slightly less and more volume with the shape and atoms relaxed, at 0 K", "program": "dft", "known_error": "In our tests of r²SCAN on nine mostly stiff crystals without moments, the gap's dE/d ln V was on average 1.0 eV from the measured one and its dE/dP 7 meV per GPa, though a soft crystal's error per GPa can be many times that, and those tests say nothing of a magnet's slopes."}, "notes": ["The remaining notes are on the crystal's structure and ground state.", "r²SCAN+U can choose the wrong magnetic order, or give one to a crystal that really has none.", "A U can give moments to a compound with one d electron that really has none, as it does the metal SrVO₃, and VO₂, whose ions really pair."], "caution": "Some of these results are doubtful; see the notes after them.", "structure": {"cell": {"a": 6.237, "c": 5.897}, "sites": [["Ge", "4a", 0, 0, 0], ["V", "4a", 0, 0, 0.4977], ["O", "8b", 0, 0.1944, 0.2452], ["O", "8b", 0, 0.1993, 0.7611]], "relaxed_in": "r²SCAN+U (U = 1 eV on V)", "starting_structure": "a calculated one from the Alexandria database"}, "values": {"gap_slope_with_pressure_meV_per_GPa": 0.1, "gap_slope_with_log_volume_eV": -0.02, "least_direct_gap_slope_with_log_volume_eV": -0.1, "log_moment_slope_with_log_volume": 0.54, "hydrostatic_bulk_modulus_GPa": 256}, "ground_state": {"method": "r²SCAN+U", "program": "dft", "energy_above_hull_meV_per_atom": 0, "band_gap_eV": 1.5, "magnetic_order": "antiferromagnetic"}, "notes_on_the_results": {"notes": ["With 2% less and more volume (steps of 0.02 in ln V), and the shape and atoms relaxed, in the same magnetic order, the pressure changes by +5.38 and −4.87 GPa, which is a bulk modulus of 256 GPa. Each 1% of volume changes a by 0.39% and c by 0.22%.", "The r²SCAN+U gap changes by 0 meV when squeezed and by −1 meV when stretched, so dE/d ln V is −0.02 eV and dE/dP is 0.1 meV per GPa.", "The least direct gap changes by +1 meV when squeezed and by −3 meV when stretched, so its dE/d ln V is −0.10 eV and its dE/dP is 0.4 meV per GPa. The two sides differ, so that slope is rough.", "The integral of the spin density's size, which is 0.20 μB per atom, changes by −1.05% when squeezed and by +1.12% when stretched, so d ln m/d ln V is 0.54.", "A slope of under 1 eV in the volume is within the method's error, so even its sign is unsure."]}, "run_times": {"this_property": ["r²SCAN+U relaxation in a fixed cell, 7 runs (24 atoms, 192 k-points, spin-polarised): from 45 s (3 steps) to 92 s (6 steps) on 16 vCPUs (AMD EPYC), summing to 8.2 min.", "r²SCAN+U single point with band energies, 3 runs (24 atoms, 192 k-points, bands at 54 k-points, spin-polarised): 34 to 50 s each on 16 vCPUs (AMD EPYC), summing to 2.1 min.", "Together these used 2.8 vCPU-hours."]}}